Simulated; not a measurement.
{"formula": "CoNi14Ru", "space_group": "Amm2", "property": "Bader charges", "method": {"name": "r²SCAN, with Bader's analysis of the density", "program": "our DFT code", "known_error": "In our tests on over 100 crystals, our DFT code's and VASP's mean charges of an element differed by 0.01 e in the median, and by about 0.3 e at most, in perchlorates, where our DFT code's match a calculation with all the electrons."}, "notes": ["Sites are numbered by element in the order of the structure's list, and are given only where an element's atoms differ by 0.05 e or more.", "A Bader charge is not an oxidation state: in a salt it's usually smaller, and in an alloy it also counts how the atoms share the space.", "Our own script averages the atoms' charges, and gives any maximum of the density on a bond between two like atoms of a non-metal or metalloid to those atoms.", "Electrons between the atoms, as in an electride, count as an atom's unless the density has a maximum there.", "The remaining notes are on the crystal's structure and ground state.", "r²SCAN puts the magnetic metals Cr, Fe and Co too low in energy beside many of their compounds, so one that has been made can seem unstable, most of all where that element is among its competing phases.", "r²SCAN can give a metal moments that are too large, or that the real one lacks, and can choose the wrong order."], "caution": "The crystal's structure or ground state is in some doubt; see the notes after the results.", "structure": {"cell": {"a": 8.11, "b": 4.957, "c": 8.61}, "sites": [["Co", "2a", 0, 0, 0], ["Ni", "2b", 0.5, 0, 0.1684], ["Ni", "2b", 0.5, 0, 0.6694], ["Ni", "4c", 0.2489, 0, 0.836], ["Ni", "4c", 0.2531, 0, 0.3345], ["Ni", "4d", 0, 0.2485, 0.2491], ["Ni", "4e", 0.5, 0.2495, 0.9179], ["Ni", "8f", 0.2522, 0.2476, 0.0857], ["Ru", "2a", 0, 0, 0.4995]], "relaxed_in": "r²SCAN", "starting_structure": "a calculated one from the Alexandria database"}, "values": {"mean_charges_e": {"Co": 0.21, "Ni": 0.0, "Ru": -0.16}, "charges_of_unlike_sites_e": {"Ni1": -0.04, "Ni2": -0.01, "Ni3": 0.04, "Ni4": 0.02, "Ni5": -0.03, "Ni6": -0.01, "Ni7": -0.01}, "mean_basin_volumes_Å3": {"Co": 10.2, "Ni": 10.6, "Ru": 13.8}}, "ground_state": {"method": "r²SCAN", "program": "our DFT code", "energy_above_hull_meV_per_atom": 48, "magnetic_order": "ferromagnetic"}, "notes_on_the_results": {"notes": ["The remaining notes are on the crystal's structure and ground state.", "The ground state leaves out spin–orbit coupling, which is strong on Ru, and can change or remove the moments, and with them the order and any gap."]}, "run_times": {"this_property": ["Our DFT code, r²SCAN single point with Bader charges (16 atoms, 1,296 k-points, spin-polarised): 8.3 min on 16 vCPUs (Intel Xeon)."]}}